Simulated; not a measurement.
{"formula": "Na2CdIrCl8", "space_group": "P2/m", "property": "refractive index and optical absorption", "method": {"name": "r²SCAN+rVV10 by independent particles, moved to HSE06's gap, without excitons, local fields, phonons or spin–orbit coupling", "program": "dft", "known_error": "We have no test on magnets, and in our tests on 54 other crystals with direct gaps over 1.2 eV, it missed the refractive index measured below the gap by 3% on average."}, "notes": ["Spin–orbit coupling, which is left out, may change the gap and this spectrum.", "The onsets share the error of HSE06's gap. In our one test on a magnet of a 4d or 5d metal HSE06's gap was about 2 eV wider than the measured one, and in 44 magnetic insulators of 3d metals it missed by 0.7 eV on average.", "The remaining notes are on the crystal's structure and ground state.", "Without a U, the gap in r²SCAN+rVV10 of a compound with moments on an open d shell can be several times too narrow.", "The magnetic orders were compared without spin–orbit coupling, which is strong on Ir, and can change which is lowest.", "r²SCAN+rVV10 can choose the wrong magnetic order, or give one to a crystal that really has none."], "caution": "Some of these results are doubtful; see the notes after them.", "values": {"refractive_index_at_long_wavelengths": 2.06, "electronic_permittivity": 4.26, "refractive_index_at_589_nm": 1.78, "refractive_index_at_589_nm_by_polarisation": {"at 4° from a": 1.51, "nearly perpendicular to the ab plane": 1.73, "along b": 2.07}, "birefringence_at_long_wavelengths": 0.191, "birefringence_at_589_nm": 0.555, "abbe_number": null, "onset_of_direct_absorption_at_1_per_μm_eV": 1.36, "onset_above_band_gap_eV": 0.09, "onset_of_direct_absorption_at_10_per_μm_eV": 1.88, "direct_absorption_at_589_nm_per_μm": 6.3, "efficiency_of_an_ideal_solar_cell_0.5_μm_thick_by_direct_absorption_percent": 30.0}, "structure": {"cell": {"a": 5.864, "b": 7.9, "c": 6.194, "beta": 92.51}, "sites": [["Na", "2i", 0, 0.2512, 0], ["Cd", "1g", 0.5, 0, 0.5], ["Ir", "1h", 0.5, 0.5, 0.5], ["Cl", "2m", 0.2445, 0, 0.1757], ["Cl", "2n", 0.2793, 0.5, 0.1819], ["Cl", "4o", 0.2724, 0.2869, 0.6391]], "relaxed_in": "r²SCAN+rVV10", "starting_structure": "a calculated one from the Alexandria database"}, "ground_state": {"method": "r²SCAN+rVV10", "program": "dft", "energy_above_hull_meV_per_atom": 56, "magnetic_order": "antiferromagnetic"}, "notes_on_the_results": {"notes": ["Every transition is moved up by 1.00 eV, which makes the least direct gap 1.28 eV, as in HSE06. That is also its band gap, to within 0.02 eV.", "The transition across r²SCAN+rVV10's least direct gap is forbidden or nearly so: its Kane energy 2|p|²/m is under 0.01 eV. No transition at that point up to 3.0 eV higher has a mean Kane energy of 1 eV.", "Some polarisation reaches 1 per μm at 1.33 eV, and at 1.53 eV all of them do, a spread of 0.20 eV. The first polarisation lies at 32° from c and the last along b, 90° apart.", "Up to 8 eV, the mean ε₂, smoothed by 0.1 eV, has peaks of 2.1 at 1.9 eV, 1.9 at 2.5 eV, 2.4 at 5.8 eV and 5.4 at 7.0 eV.", "Light of 589 nm lies above the direct gap, so the index there is the real part of a complex one, which we haven't tested and which can change fast with the wavelength. The mean index doesn't rise from 656 nm to 486, where it is 2.41 and 1.87, so it has no Abbe number.", "Sunlight (AM1.5G) offers 37.0 mA/cm² above the band gap of 1.26 eV, of which a film 500 nm thick on a mirror, with no reflection at its front, absorbs 33.8. With only the radiative loss of a perfect absorber with that gap, a film's efficiency would be 30.0%. That is as uncertain as the absorption near the edge.", "The shift exceeds the gap that it corrects, so the strength of the absorption near the edge is uncertain. Where that absorption is strong, the index is uncertain too, even at long wavelengths. In a magnet one shift for all transitions is crude, and those within an ion's own shell, which colour many such crystals, are missing. If p, d or f levels of Ir form a band edge, spin–orbit coupling mixes them, which can brighten a weak or forbidden transition, though not one that parity forbids, and can shrink the spread between polarisations."]}, "run_times": {"this_property": ["HSE06 single point with band energies (24 atoms, 16 k-points, bands at 4 k-points, spin-polarised): 60 s on 32 vCPUs (Intel Xeon).", "r²SCAN+rVV10 single point with independent-particle optics (24 atoms, 168 k-points, 84-point k-mesh for the optics, 227 bands, k·p interpolation between the k-points, spin-polarised): 1.9 min on 16 vCPUs (Intel Xeon).", "r²SCAN+rVV10 single point with independent-particle optics (24 atoms, 168 k-points, 1 k-point for the optics, 40 empty bands, spin-polarised): 43 s on 16 vCPUs (AMD EPYC).", "Together these used 74 vCPU-minutes."]}}